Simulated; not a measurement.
{"material": "amorphous Al₀.₆Ca₀.₄O₀.₇₉N₀.₃₄ on Si", "family": "amorphous insulators on silicon, germanium and other cubic channels", "design": {"channel": "Si", "host": "Al", "guest": "Ca", "share": 0.4, "nitrogen": 0.3}, "what": "one periodic stack of amorphous Al₀.₆Ca₀.₄O₀.₇₉N₀.₃₄ and Si(001), with two interfaces", "formula": "Al39Ca26N27O60Si88", "method": "A stack is periodic, with two abrupt interfaces on Si(001), and has no native oxide, interlayer, hydrogen or fixed charge. The insulator has just enough extra anions to take the electrons of the faces' cut bonds. The insulator was melted and quenched between the faces by the learned potential PET-MAD, with every mass set to 25 u, under restraints that keep the channel whole, its back bonds free of anions, the anions apart and the film unpolarised. Then r²SCAN relaxed it for up to about eight steps at one k-point, with the channel's inner planes held, and lined up the two sides by the potentials at their atoms. The insulator's edges are medians over 6 cells of the glass alone, which PET-MAD quenched and r²SCAN relaxed. They are from PBE0 with 1/ε∞ of exact exchange, in one snapshot of PET-MAD's zero-point and 300 K vibrations. The channel's edges are HSE06's at r²SCAN's lattice, with the valence edge raised as spin–orbit coupling raises r²SCAN's. The code is our DFT code, but for the channel's lattice and spin–orbit shift and the glass's ε∞, which are VASP's.", "check_against_measurements": {"summary": "This method failed its check, against internal photoemission from one group on 12 channels and photoemission from seven groups on silicon. Between channels, a change in the insulator's conduction edge over the channel's valence edge was 0.68 eV off (root mean square), where 0.5 was allowed and predicting no change gives 0.70. A change of insulator was 0.69 eV off for electrons, against 0.64, and 0.87 for holes, against 0.92. Without silica, both were about twice as far off as predicting no change. Against internal photoemission, the conduction edges of insulators other than silica lay 0.5 eV too low on silicon, on average, and 0.5 eV too high on germanium. Barriers for holes were 0.7 eV too high on average, and Al₂O₃'s and HfO₂'s on silicon 0.9 to 2.3 eV too high. Nine of the alloy channels weren't compared, SiGe among them. The channel's gap, which the barrier for electrons subtracts, is unchecked, as are the density, the permittivity and the bonds.", "properties": {}}, "caveats": ["The potential feels no long-range field, and it sets where the ions near the interface end up, and so the interface's dipole. Melting eight pairs again in r²SCAN moved their mean barriers by up to 0.7 eV, and the standard errors leave that out.", "A stack has a gap if r²SCAN gives it over 0.3 eV at its one k-point. The others are averaged in, and the mean is unsound if they are the majority.", "By our own rule, a cell is partly crystallised if its cations' strongest Bragg peak is over half a perfect crystal's. Glassy ones have 0.15 to 0.4 of it, and some lie between.", "The hybrid's gaps of these glasses can miss those of real films by about 2 eV either way. Silica's is 9.9 eV against a measured 8.9 (Afanas'ev and Stesmans, 2000)."], "why_null": "On silicon, melts by this potential put the conduction edges of Al₂O₃, AlN and ZrO₂ 0.9 to 1.7 eV below those from internal photoemission, so such melts' barriers are left null where the cations are mostly Al or mostly Zr.", "against_photoemission": "This very pair wasn't compared. In the check's Al₂O₃ on Si, the insulator's conduction edge over the channel's valence edge is 1.37 eV below the median of 4 series of measurements (whose values span 0.6 eV), and the barrier for holes is 1.87 eV above the median of 6 series of measurements (whose values span 1.0 eV). Nitrogen moves the valence edge, and this design may miss by another amount.", "this_stack": {"electron_barrier_ev": null, "hole_barrier_ev": null, "r2scan_gap_at_one_k_point_ev": 0.011}, "mean_of_all_stacks": {"electron_barrier_ev": null, "hole_barrier_ev": null, "percent_with_a_gap": 60.0}, "partly_crystallised": false, "strongest_bragg_peak_of_the_cations": 0.172, "mean_atom_of_the_channel_faces": {"bonds_to_insulator_anions": 1.938, "bonds_to_insulator_cations": 0.062, "bonds_along_the_face": 0.0, "share_with_under_four_bonds": 0.062}, "largest_force_left_ev_angstrom": 0.048, "quench_ps": 13.8, "structure_from_learned_potential": {"lattice_angstrom": [[10.88, 0.0, 0.0], [0.0, 10.88, 0.0], [0.0, 0.0, 33.624]], "sites_fractional": [["Si", 0.9643, 0.9618, 0.4057], ["Si", 0.2435, 0.3121, 0.4137], ["Si", 0.9694, 0.483, 0.4008], ["Si", 0.2719, 0.7688, 0.411], ["Si", 0.4879, 0.9779, 0.4076], ["Si", 0.7563, 0.2799, 0.4106], ["Si", 0.558, 0.5559, 0.4123], ["Si", 0.7547, 0.7498, 0.3923], ["Si", 0.1178, 0.3805, 0.3624], ["Si", 0.3759, 0.1471, 0.3739], ["Si", 0.1236, 0.8704, 0.3662], ["Si", 0.3867, 0.6307, 0.3706], ["Si", 0.6254, 0.3887, 0.3678], ["Si", 0.8629, 0.1252, 0.3679], ["Si", 0.6176, 0.8799, 0.3604], ["Si", 0.879, 0.6221, 0.3567], ["Si", 0.9957, 0.2435, 0.3249], ["Si", 0.2517, 0.0086, 0.3282], ["Si", 0.0075, 0.7524, 0.3217], ["Si", 0.2561, 0.5059, 0.3264], ["Si", 0.5011, 0.2558, 0.3274], ["Si", 0.749, 0.0046, 0.3234], ["Si", 0.4959, 0.7476, 0.3232], ["Si", 0.7465, 0.4965, 0.3219], ["Si", 0.125, 0.125, 0.2831], ["Si", 0.375, 0.375, 0.2831], ["Si", 0.125, 0.625, 0.2831], ["Si", 0.375, 0.875, 0.2831], ["Si", 0.625, 0.125, 0.2831], ["Si", 0.875, 0.375, 0.2831], ["Si", 0.625, 0.625, 0.2831], ["Si", 0.875, 0.875, 0.2831], ["Si", 0.0, 0.0, 0.2427], ["Si", 0.25, 0.25, 0.2427], ["Si", 0.0, 0.5, 0.2427], ["Si", 0.25, 0.75, 0.2427], ["Si", 0.5, 0.0, 0.2427], ["Si", 0.75, 0.25, 0.2427], ["Si", 0.5, 0.5, 0.2427], ["Si", 0.75, 0.75, 0.2427], ["Si", 0.125, 0.375, 0.2022], ["Si", 0.375, 0.125, 0.2022], ["Si", 0.125, 0.875, 0.2022], ["Si", 0.375, 0.625, 0.2022], ["Si", 0.625, 0.375, 0.2022], ["Si", 0.875, 0.125, 0.2022], ["Si", 0.625, 0.875, 0.2022], ["Si", 0.875, 0.625, 0.2022], ["Si", 0.0, 0.25, 0.1618], ["Si", 0.25, 0.0, 0.1618], ["Si", 0.0, 0.75, 0.1618], ["Si", 0.25, 0.5, 0.1618], ["Si", 0.5, 0.25, 0.1618], ["Si", 0.75, 0.0, 0.1618], ["Si", 0.5, 0.75, 0.1618], ["Si", 0.75, 0.5, 0.1618], ["Si", 0.125, 0.125, 0.1213], ["Si", 0.375, 0.375, 0.1213], ["Si", 0.125, 0.625, 0.1213], ["Si", 0.375, 0.875, 0.1213], ["Si", 0.625, 0.125, 0.1213], ["Si", 0.875, 0.375, 0.1213], ["Si", 0.625, 0.625, 0.1213], ["Si", 0.875, 0.875, 0.1213], ["Si", 0.0041, 0.9982, 0.0821], ["Si", 0.2479, 0.2466, 0.0799], ["Si", 0.0048, 0.4966, 0.0807], ["Si", 0.2547, 0.7439, 0.0806], ["Si", 0.5053, 0.9977, 0.0798], ["Si", 0.7467, 0.2521, 0.0799], ["Si", 0.4979, 0.5058, 0.0794], ["Si", 0.7565, 0.7408, 0.0779], ["Si", 0.1151, 0.3635, 0.0384], ["Si", 0.38, 0.1264, 0.0404], ["Si", 0.134, 0.875, 0.043], ["Si", 0.367, 0.6187, 0.0353], ["Si", 0.6287, 0.3885, 0.0392], ["Si", 0.8767, 0.1204, 0.0431], ["Si", 0.6318, 0.8711, 0.0381], ["Si", 0.89, 0.6132, 0.036], ["Si", 0.9754, 0.2451, 0.996], ["Si", 0.272, 0.9782, 0.9999], ["Si", 0.002, 0.774, 0.9993], ["Si", 0.2538, 0.4637, 0.995], ["Si", 0.4804, 0.2826, 0.001], ["Si", 0.7841, 0.98, 0.9982], ["Si", 0.4855, 0.7661, 0.9981], ["Si", 0.7837, 0.4658, 0.9915], ["Ca", 0.2914, 0.3885, 0.9134], ["Al", 0.9933, 0.6727, 0.8228], ["O", 0.5624, 0.9954, 0.4502], ["O", 0.6661, 0.1902, 0.7297], ["N", 0.7675, 0.5497, 0.95], ["N", 0.9844, 0.2605, 0.8354], ["N", 0.5558, 0.3252, 0.6527], ["Al", 0.4779, 0.6689, 0.9026], ["Ca", 0.0118, 0.7827, 0.4661], ["Ca", 0.2392, 0.0389, 0.4582], ["O", 0.8176, 0.6202, 0.6614], ["O", 0.6955, 0.2218, 0.8216], ["Al", 0.6459, 0.1999, 0.6758], ["O", 0.7672, 0.0104, 0.8617], ["O", 0.0248, 0.5632, 0.4392], ["Al", 0.5867, 0.0563, 0.5665], ["Al", 0.665, 0.1463, 0.8669], ["N", 0.4611, 0.4649, 0.5425], ["O", 0.3501, 0.8922, 0.8059], ["Al", 0.1291, 0.0185, 0.6686], ["Al", 0.7752, 0.2404, 0.506], ["Al", 0.6183, 0.9535, 0.6536], ["O", 0.4652, 0.9584, 0.5486], ["O", 0.235, 0.4603, 0.5881], ["O", 0.7597, 0.3963, 0.5239], ["Al", 0.9427, 0.5638, 0.6281], ["Al", 0.8287, 0.9099, 0.5923], ["O", 0.2751, 0.4416, 0.4382], ["N", 0.8328, 0.7933, 0.9097], ["O", 0.0716, 0.7506, 0.9579], ["O", 0.9917, 0.0424, 0.7013], ["Al", 0.6945, 0.0377, 0.7477], ["Al", 0.3762, 0.555, 0.5794], ["Al", 0.1567, 0.5825, 0.5581], ["N", 0.1323, 0.752, 0.8406], ["O", 0.0429, 0.2819, 0.6038], ["O", 0.4724, 0.1687, 0.5819], ["O", 0.8501, 0.4293, 0.6158], ["Ca", 0.7428, 0.7353, 0.755], ["N", 0.8542, 0.049, 0.775], ["Al", 0.449, 0.2065, 0.6326], ["N", 0.2845, 0.6912, 0.564], ["Ca", 0.3705, 0.4043, 0.6868], ["N", 0.6644, 0.1368, 0.5279], ["N", 0.0306, 0.9916, 0.4492], ["Al", 0.7266, 0.2081, 0.9522], ["Ca", 0.1989, 0.8358, 0.6087], ["O", 0.4807, 0.6943, 0.7756], ["O", 0.2437, 0.2142, 0.5555], ["N", 0.5131, 0.0783, 0.6639], ["O", 0.5432, 0.7162, 0.5103], ["O", 0.1744, 0.502, 0.9558], ["N", 0.9987, 0.6106, 0.577], ["Ca", 0.9877, 0.5897, 0.9258], ["Al", 0.8958, 0.7198, 0.5524], ["O", 0.8883, 0.8717, 0.9945], ["O", 0.8511, 0.846, 0.4187], ["Al", 0.8536, 0.2052, 0.8067], ["Ca", 0.7904, 0.5206, 0.4707], ["O", 0.447, 0.6061, 0.6944], ["N", 0.225, 0.0283, 0.9556], ["N", 0.8495, 0.7784, 0.8152], ["Al", 0.9764, 0.9473, 0.7478], ["Ca", 0.9701, 0.5375, 0.7215], ["O", 0.5233, 0.0829, 0.8786], ["O", 0.4176, 0.1596, 0.4946], ["N", 0.2253, 0.7163, 0.4561], ["O", 0.1656, 0.031, 0.8462], ["Ca", 0.065, 0.0824, 0.5542], ["O", 0.0199, 0.546, 0.7879], ["O", 0.2567, 0.0742, 0.6949], ["Ca", 0.4489, 0.0508, 0.9379], ["O", 0.1488, 0.5055, 0.5104], ["O", 0.7656, 0.7405, 0.5868], ["Al", 0.0725, 0.1505, 0.8655], ["Al", 0.473, 0.8553, 0.7714], ["Al", 0.5141, 0.561, 0.5043], ["O", 0.6145, 0.7837, 0.6582], ["Al", 0.3856, 0.9819, 0.6825], ["O", 0.5655, 0.2089, 0.9678], ["N", 0.6717, 0.662, 0.4253], ["N", 0.6342, 0.6661, 0.8811], ["O", 0.4449, 0.4251, 0.7513], ["Al", 0.1758, 0.5553, 0.4606], ["Ca", 0.5509, 0.7825, 0.5751], ["O", 0.9941, 0.0484, 0.9065], ["O", 0.1176, 0.9447, 0.7711], ["O", 0.3917, 0.8822, 0.9864], ["O", 0.0447, 0.6306, 0.6646], ["Ca", 0.9037, 0.2309, 0.7232], ["O", 0.7224, 0.9719, 0.6981], ["Al", 0.8567, 0.0221, 0.6695], ["Ca", 0.2819, 0.0573, 0.7611], ["N", 0.8134, 0.1813, 0.6583], ["O", 0.6652, 0.5481, 0.7361], ["O", 0.1539, 0.2299, 0.9039], ["Ca", 0.9839, 0.1997, 0.452], ["O", 0.9364, 0.8843, 0.555], ["O", 0.4246, 0.9314, 0.7297], ["O", 0.1858, 0.2328, 0.4504], ["Al", 0.9228, 0.3034, 0.6399], ["Ca", 0.5208, 0.9006, 0.8533], ["Al", 0.7848, 0.9348, 0.8134], ["O", 0.9799, 0.3706, 0.6848], ["Ca", 0.6859, 0.8233, 0.4755], ["N", 0.8967, 0.5539, 0.8567], ["Al", 0.9481, 0.4265, 0.8181], ["O", 0.3677, 0.89, 0.4227], ["O", 0.1393, 0.8591, 0.6742], ["O", 0.5303, 0.499, 0.4571], ["O", 0.7143, 0.252, 0.9026], ["O", 0.9343, 0.2174, 0.5156], ["N", 0.7607, 0.0406, 0.9524], ["N", 0.6761, 0.969, 0.6025], ["O", 0.3901, 0.5453, 0.8854], ["O", 0.1243, 0.0326, 0.6175], ["N", 0.369, 0.3677, 0.9796], ["Al", 0.2046, 0.2992, 0.599], ["Ca", 0.7239, 0.4523, 0.8878], ["Al", 0.0011, 0.7837, 0.6772], ["Al", 0.7927, 0.7052, 0.8621], ["O", 0.3025, 0.2713, 0.6391], ["Al", 0.3563, 0.093, 0.5411], ["Ca", 0.6126, 0.3422, 0.5702], ["O", 0.8497, 0.701, 0.5028], ["Ca", 0.1753, 0.8584, 0.9071], ["O", 0.4807, 0.616, 0.6161], ["Ca", 0.3235, 0.6622, 0.8323], ["Al", 0.7075, 0.6982, 0.9319], ["Al", 0.5761, 0.1345, 0.4803], ["Ca", 0.9497, 0.3977, 0.5526], ["Al", 0.5032, 0.5722, 0.7426], ["Ca", 0.6365, 0.3528, 0.7696], ["O", 0.9337, 0.7996, 0.7263], ["Ca", 0.31, 0.3449, 0.5059], ["Ca", 0.3406, 0.8114, 0.5109], ["O", 0.3832, 0.853, 0.6488], ["O", 0.3873, 0.7991, 0.8907], ["N", 0.8384, 0.318, 0.9795], ["Ca", 0.652, 0.5032, 0.6659], ["N", 0.8742, 0.3797, 0.423], ["O", 0.2355, 0.991, 0.5233], ["O", 0.854, 0.3507, 0.777], ["Al", 0.765, 0.752, 0.6404], ["Al", 0.4606, 0.7149, 0.6573], ["N", 0.7031, 0.225, 0.4546], ["Al", 0.1779, 0.8962, 0.8178], ["O", 0.5469, 0.7177, 0.9549], ["Al", 0.098, 0.1314, 0.9422], ["Al", 0.8466, 0.9629, 0.9098], ["N", 0.6293, 0.9236, 0.7843], ["N", 0.8847, 0.8725, 0.6439]]}, "structure_after_r2scan": {"lattice_angstrom": [[10.88, 0.0, 0.0], [0.0, 10.88, 0.0], [0.0, 0.0, 33.624]], "sites_fractional": [["Si", 0.9616, 0.9596, 0.4057], ["Si", 0.2394, 0.3087, 0.4136], ["Si", 0.9668, 0.4823, 0.4009], ["Si", 0.2686, 0.7684, 0.4105], ["Si", 0.484, 0.9783, 0.407], ["Si", 0.754, 0.2781, 0.4107], ["Si", 0.5564, 0.5566, 0.4122], ["Si", 0.7523, 0.7517, 0.3921], ["Si", 0.1163, 0.3809, 0.3623], ["Si", 0.3749, 0.1478, 0.3737], ["Si", 0.1215, 0.8701, 0.3658], ["Si", 0.385, 0.6306, 0.3703], ["Si", 0.6237, 0.3893, 0.3677], ["Si", 0.862, 0.1249, 0.3678], ["Si", 0.6154, 0.8815, 0.3601], ["Si", 0.8774, 0.6229, 0.3569], ["Si", 0.9952, 0.2433, 0.325], ["Si", 0.2509, 0.0084, 0.3283], ["Si", 0.0065, 0.7515, 0.3217], ["Si", 0.2553, 0.5052, 0.326], ["Si", 0.5011, 0.2557, 0.327], ["Si", 0.7486, 0.0042, 0.3232], ["Si", 0.4959, 0.747, 0.3231], ["Si", 0.7464, 0.4964, 0.3221], ["Si", 0.125, 0.125, 0.2831], ["Si", 0.375, 0.375, 0.2831], ["Si", 0.125, 0.625, 0.2831], ["Si", 0.375, 0.875, 0.2831], ["Si", 0.625, 0.125, 0.2831], ["Si", 0.875, 0.375, 0.2831], ["Si", 0.625, 0.625, 0.2831], ["Si", 0.875, 0.875, 0.2831], ["Si", 0.0, 0.0, 0.2427], ["Si", 0.25, 0.25, 0.2427], ["Si", 0.0, 0.5, 0.2427], ["Si", 0.25, 0.75, 0.2427], ["Si", 0.5, 0.0, 0.2427], ["Si", 0.75, 0.25, 0.2427], ["Si", 0.5, 0.5, 0.2427], ["Si", 0.75, 0.75, 0.2427], ["Si", 0.125, 0.375, 0.2022], ["Si", 0.375, 0.125, 0.2022], ["Si", 0.125, 0.875, 0.2022], ["Si", 0.375, 0.625, 0.2022], ["Si", 0.625, 0.375, 0.2022], ["Si", 0.875, 0.125, 0.2022], ["Si", 0.625, 0.875, 0.2022], ["Si", 0.875, 0.625, 0.2022], ["Si", 0.0, 0.25, 0.1618], ["Si", 0.25, 0.0, 0.1618], ["Si", 0.0, 0.75, 0.1618], ["Si", 0.25, 0.5, 0.1618], ["Si", 0.5, 0.25, 0.1618], ["Si", 0.75, 0.0, 0.1618], ["Si", 0.5, 0.75, 0.1618], ["Si", 0.75, 0.5, 0.1618], ["Si", 0.125, 0.125, 0.1213], ["Si", 0.375, 0.375, 0.1213], ["Si", 0.125, 0.625, 0.1213], ["Si", 0.375, 0.875, 0.1213], ["Si", 0.625, 0.125, 0.1213], ["Si", 0.875, 0.375, 0.1213], ["Si", 0.625, 0.625, 0.1213], ["Si", 0.875, 0.875, 0.1213], ["Si", 0.0029, 0.9994, 0.0823], ["Si", 0.248, 0.2466, 0.08], ["Si", 0.0042, 0.4965, 0.0806], ["Si", 0.2538, 0.7445, 0.0809], ["Si", 0.5051, 0.9978, 0.0797], ["Si", 0.7466, 0.2521, 0.0804], ["Si", 0.4964, 0.5063, 0.0796], ["Si", 0.7556, 0.741, 0.0781], ["Si", 0.112, 0.3607, 0.0391], ["Si", 0.3789, 0.1255, 0.0402], ["Si", 0.1321, 0.8755, 0.0436], ["Si", 0.3639, 0.618, 0.0355], ["Si", 0.6273, 0.3873, 0.0402], ["Si", 0.8736, 0.1203, 0.0433], ["Si", 0.63, 0.8697, 0.0379], ["Si", 0.8871, 0.6134, 0.0362], ["Si", 0.9732, 0.2444, 0.9966], ["Si", 0.269, 0.9775, 0.0002], ["Si", 0.9993, 0.7752, 0.0002], ["Si", 0.2493, 0.4639, 0.9959], ["Si", 0.4784, 0.2848, 0.0014], ["Si", 0.7806, 0.9792, 0.9989], ["Si", 0.4808, 0.7653, 0.9988], ["Si", 0.7801, 0.4641, 0.9928], ["Ca", 0.281, 0.3845, 0.9147], ["Al", 0.9852, 0.6651, 0.824], ["O", 0.5583, 0.9942, 0.4496], ["O", 0.6572, 0.1825, 0.73], ["N", 0.7613, 0.5486, 0.9516], ["N", 0.9752, 0.2545, 0.8357], ["N", 0.5493, 0.3164, 0.652], ["Al", 0.472, 0.6618, 0.9038], ["Ca", 0.0082, 0.7812, 0.4673], ["Ca", 0.2376, 0.0378, 0.4585], ["O", 0.8021, 0.6083, 0.6584], ["O", 0.6865, 0.2124, 0.8221], ["Al", 0.638, 0.1912, 0.676], ["O", 0.7624, 0.0061, 0.8626], ["O", 0.021, 0.5621, 0.4393], ["Al", 0.5806, 0.0516, 0.5661], ["Al", 0.6609, 0.1412, 0.8685], ["N", 0.454, 0.4602, 0.542], ["O", 0.3407, 0.8843, 0.8063], ["Al", 0.1194, 0.0056, 0.6699], ["Al", 0.7693, 0.2369, 0.5062], ["Al", 0.6108, 0.9474, 0.6534], ["O", 0.4611, 0.9535, 0.5472], ["O", 0.2258, 0.4529, 0.5869], ["O", 0.755, 0.3926, 0.5237], ["Al", 0.9311, 0.5535, 0.628], ["Al", 0.821, 0.9028, 0.5928], ["O", 0.2716, 0.4383, 0.438], ["N", 0.825, 0.7892, 0.9107], ["O", 0.0679, 0.7499, 0.9586], ["O", 0.9826, 0.0311, 0.7024], ["Al", 0.6847, 0.0294, 0.7484], ["Al", 0.3669, 0.5486, 0.579], ["Al", 0.1478, 0.5766, 0.5578], ["N", 0.1236, 0.7444, 0.8423], ["O", 0.0367, 0.2708, 0.6043], ["O", 0.464, 0.1614, 0.5816], ["O", 0.8453, 0.4164, 0.6147], ["Ca", 0.7298, 0.7255, 0.759], ["N", 0.8447, 0.0418, 0.7754], ["Al", 0.4412, 0.1986, 0.6325], ["N", 0.2756, 0.6853, 0.5636], ["Ca", 0.3631, 0.394, 0.688], ["N", 0.6569, 0.135, 0.5277], ["N", 0.0301, 0.9885, 0.4488], ["Al", 0.7248, 0.2066, 0.9528], ["Ca", 0.1864, 0.8226, 0.6103], ["O", 0.4764, 0.6872, 0.776], ["O", 0.2364, 0.208, 0.5556], ["N", 0.5037, 0.0703, 0.6637], ["O", 0.5367, 0.712, 0.5103], ["O", 0.1679, 0.4996, 0.9567], ["N", 0.99, 0.6033, 0.577], ["Ca", 0.9813, 0.5899, 0.9277], ["Al", 0.8877, 0.7139, 0.5523], ["O", 0.8876, 0.8741, 0.9938], ["O", 0.8497, 0.8465, 0.4183], ["Al", 0.8445, 0.1979, 0.8076], ["Ca", 0.7861, 0.5185, 0.4706], ["O", 0.4424, 0.5968, 0.6944], ["N", 0.2216, 0.0273, 0.9557], ["N", 0.8418, 0.7731, 0.8164], ["Al", 0.9651, 0.9366, 0.7493], ["Ca", 0.9545, 0.5253, 0.7235], ["O", 0.5196, 0.0781, 0.8811], ["O", 0.4107, 0.1562, 0.4941], ["N", 0.2227, 0.714, 0.4554], ["O", 0.1563, 0.0263, 0.846], ["Ca", 0.0593, 0.0744, 0.5556], ["O", 0.0102, 0.5383, 0.7887], ["O", 0.2476, 0.0621, 0.6954], ["Ca", 0.4491, 0.0548, 0.9412], ["O", 0.1431, 0.5023, 0.5097], ["O", 0.7563, 0.7358, 0.5857], ["Al", 0.0642, 0.1455, 0.8664], ["Al", 0.465, 0.8481, 0.7725], ["Al", 0.5078, 0.557, 0.5042], ["O", 0.603, 0.7781, 0.6564], ["Al", 0.3777, 0.9725, 0.6829], ["O", 0.5644, 0.2147, 0.9677], ["N", 0.6687, 0.6632, 0.4244], ["N", 0.6279, 0.6597, 0.8821], ["O", 0.4375, 0.4172, 0.7509], ["Al", 0.1725, 0.5531, 0.4603], ["Ca", 0.5406, 0.7777, 0.5758], ["O", 0.9889, 0.0436, 0.9073], ["O", 0.1073, 0.9329, 0.7718], ["O", 0.387, 0.8807, 0.9862], ["O", 0.0281, 0.6192, 0.6657], ["Ca", 0.8926, 0.2204, 0.7241], ["O", 0.7114, 0.964, 0.6985], ["Al", 0.8478, 0.011, 0.6708], ["Ca", 0.2725, 0.0434, 0.7615], ["N", 0.8053, 0.1696, 0.6583], ["O", 0.658, 0.5394, 0.7369], ["O", 0.1463, 0.2264, 0.9041], ["Ca", 0.9778, 0.1942, 0.4526], ["O", 0.9298, 0.8785, 0.5557], ["O", 0.4176, 0.9206, 0.7298], ["O", 0.1791, 0.2304, 0.4499], ["Al", 0.9148, 0.2916, 0.6404], ["Ca", 0.5132, 0.8967, 0.855], ["Al", 0.7767, 0.9293, 0.8148], ["O", 0.9675, 0.3605, 0.6854], ["Ca", 0.678, 0.8211, 0.4764], ["N", 0.8887, 0.5485, 0.8576], ["Al", 0.9385, 0.4199, 0.8194], ["O", 0.3646, 0.889, 0.4217], ["O", 0.1268, 0.8461, 0.6753], ["O", 0.5316, 0.4982, 0.4569], ["O", 0.7122, 0.2492, 0.9028], ["O", 0.9278, 0.2108, 0.5158], ["N", 0.7544, 0.0388, 0.9529], ["N", 0.669, 0.9642, 0.6021], ["O", 0.3844, 0.5374, 0.8868], ["O", 0.115, 0.0196, 0.6186], ["N", 0.3653, 0.3681, 0.9805], ["Al", 0.1974, 0.2924, 0.5993], ["Ca", 0.7171, 0.4498, 0.8901], ["Al", 0.988, 0.7724, 0.6786], ["Al", 0.7864, 0.7003, 0.8637], ["O", 0.2955, 0.2648, 0.6392], ["Al", 0.351, 0.0884, 0.5411], ["Ca", 0.6066, 0.3395, 0.5707], ["O", 0.8434, 0.6994, 0.5023], ["Ca", 0.1712, 0.8582, 0.909], ["O", 0.4695, 0.6083, 0.6161], ["Ca", 0.3157, 0.6586, 0.8351], ["Al", 0.7002, 0.6953, 0.9332], ["Al", 0.5704, 0.1333, 0.48], ["Ca", 0.9437, 0.3884, 0.5534], ["Al", 0.4959, 0.5644, 0.7433], ["Ca", 0.6272, 0.3444, 0.7713], ["O", 0.9192, 0.7908, 0.7272], ["Ca", 0.3015, 0.3405, 0.5066], ["Ca", 0.3342, 0.8073, 0.5114], ["O", 0.3709, 0.8436, 0.649], ["O", 0.3796, 0.7891, 0.89], ["N", 0.8367, 0.3183, 0.9795], ["Ca", 0.638, 0.4957, 0.6678], ["N", 0.8719, 0.3776, 0.4224], ["O", 0.2303, 0.9867, 0.5231], ["O", 0.8442, 0.3435, 0.7774], ["Al", 0.7533, 0.7431, 0.6395], ["Al", 0.4506, 0.707, 0.6574], ["N", 0.6994, 0.2228, 0.4543], ["Al", 0.1669, 0.8887, 0.8192], ["O", 0.5391, 0.7148, 0.9551], ["Al", 0.0931, 0.1285, 0.943], ["Al", 0.8414, 0.958, 0.9113], ["N", 0.6204, 0.9172, 0.7855], ["N", 0.874, 0.8623, 0.6444]]}, "definitions": "The barrier for holes is the channel's valence edge less the insulator's, and that for electrons is the insulator's conduction edge less the channel's. By our own rule, the glass's valence edge passes over one filled level for every 20 anions, which in oxides usually puts it 0.2 to 0.7 eV under the highest, and with nitrogen can put it further. Its conduction edge passes over up to as many empty levels that are spread over fewer than ten atoms.", "run_times": ["r²SCAN and HSE06 on the channel's crystal in our DFT code (8 atoms): 26 s on 16 vCPUs (Intel Xeon).", "melt, quench and vibrations of the glass with PET-MAD, 6 runs (128 atoms): 1,989 to 3,092 s each on 4 vCPUs (AMD EPYC, Intel Xeon).", "r²SCAN relaxation of the glass in our DFT code, 6 runs (128 atoms): 128 to 1,227 s each on 16 vCPUs (AMD EPYC, Intel Xeon).", "levels of the glass in our DFT code, once with HSE06 and twice with dielectric-dependent PBE0, 6 runs (128 atoms): 198 to 693 s each on 16 vCPUs (AMD EPYC, Intel Xeon).", "melt and quench of the insulator on the channel with PET-MAD, 10 runs (240 atoms): 596 to 2,521 s each on 16 vCPUs (AMD EPYC, Intel Xeon).", "r²SCAN relaxation of the stack in our DFT code, 10 runs (240 atoms): 106 to 427 s each on 16 vCPUs (AMD EPYC, Intel Xeon)."]}